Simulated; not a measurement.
{"formula": "Ba2TaVS6", "space_group": "C2/m", "property": "refractive index and optical absorption", "method": {"name": "r²SCAN by independent particles, moved to HSE06's gap, without excitons, local fields, phonons or spin–orbit coupling", "program": "dft", "known_error": "We have no test on magnets, and in our tests on 54 other crystals with direct gaps over 1.2 eV, it missed the refractive index measured below the gap by 3% on average."}, "notes": ["HSE06 can open a false gap in a magnetic chalcogenide, pnictide or intermetallic compound of V, Cr, Fe, Co or Ni that is really a metal, or make a real gap far too wide: in one of our tests three times the measured one.", "The onsets share the error of HSE06's gap. In our tests on 44 magnetic insulators of 3d metals, HSE06 missed the measured gap, mostly an edge of absorption, by 0.7 eV on average, and was usually too wide.", "The remaining notes are on the crystal's structure and ground state.", "r²SCAN can choose the wrong magnetic order, or give one to a crystal that really has none."], "caution": "Some of these results are doubtful; see the notes after them.", "values": {"refractive_index_at_long_wavelengths": 2.97, "electronic_permittivity": 8.82, "refractive_index_at_589_nm": 3.3, "refractive_index_at_589_nm_by_polarisation": {"at 3° from a": 3.14, "along b": 3.22, "nearly perpendicular to the ab plane": 3.53}, "birefringence_at_long_wavelengths": 0.23, "birefringence_at_589_nm": 0.388, "abbe_number": null, "onset_of_direct_absorption_at_1_per_μm_eV": 1.53, "onset_above_band_gap_eV": 0.22, "onset_of_direct_absorption_at_10_per_μm_eV": 1.79, "direct_absorption_at_589_nm_per_μm": 9.2, "efficiency_of_an_ideal_solar_cell_0.5_μm_thick_by_direct_absorption_percent": 26.9}, "structure": {"cell": {"a": 11.902, "b": 6.807, "c": 12.315, "beta": 112}, "sites": [["Ba", "4i", 0.1282, 0, 0.3698], ["Ba", "4i", 0.2869, 0, 0.8753], ["Ta", "2a", 0, 0, 0], ["Ta", "2d", 0, 0.5, 0.5], ["V", "4i", 0.425, 0, 0.2448], ["S", "4i", 0.2186, 0, 0.0991], ["S", "4i", 0.3664, 0, 0.6087], ["S", "8j", 0.016, 0.2507, 0.8654], ["S", "8j", 0.1224, 0.2537, 0.6397]], "relaxed_in": "r²SCAN", "starting_structure": "a calculated one from the Alexandria database"}, "ground_state": {"method": "r²SCAN", "program": "dft", "energy_above_hull_meV_per_atom": 25, "magnetic_order": "antiferromagnetic", "kind_of_order_is_decided_in_this_method": false}, "notes_on_the_results": {"notes": ["Every transition is moved up by 1.06 eV, which makes the least direct gap 1.32 eV, as in HSE06. That is also its band gap, to within 0.02 eV.", "The transition across r²SCAN's least direct gap is forbidden or nearly so: its Kane energy 2|p|²/m is under 0.01 eV. The first transition at that point whose mean Kane energy is 1 eV or more lies 1.79 eV higher.", "Some polarisation reaches 1 per μm at 1.50 eV, and at 1.60 eV all of them do, a spread of 0.10 eV. The first polarisation lies at 7° from a and the last along b, 90° apart.", "Up to 8 eV, the mean ε₂, smoothed by 0.1 eV, has peaks of 3.8 at 1.9 eV, 7.4 at 2.7 eV, 9.1 at 3.4 eV and 7.3 at 7.2 eV.", "Light of 589 nm lies above the direct gap, so the index there is the real part of a complex one, which we haven't tested and which can change fast with the wavelength. The mean index rises by 0.2175 from 656 to 486 nm, for an Abbe number of 10.6, which doesn't count, since the crystal absorbs at or near those wavelengths.", "Sunlight (AM1.5G) offers 35.7 mA/cm² above the band gap of 1.31 eV, of which a film 500 nm thick on a mirror, with no reflection at its front, absorbs 29.1. With only the radiative loss of a perfect absorber with that gap, a film's efficiency would be 26.9%. That is as uncertain as the absorption near the edge.", "The shift exceeds the gap that it corrects, so the strength of the absorption near the edge is uncertain. Where that absorption is strong, the index is uncertain too, even at long wavelengths. In a magnet one shift for all transitions is crude, and those within an ion's own shell, which colour many such crystals, are missing.", "The remaining notes are on the crystal's structure and ground state.", "The crystal's relaxation began in space group R-3m with 20 atoms in the primitive cell, and didn't keep that symmetry.", "The magnetic order is undecided, since the states that were compared may fill their orbitals differently.", "The ground state's band edges weren't searched for again with spin–orbit coupling, so its gap with that may be too wide.", "Calculated moments can open a gap as narrow as this crystal's in one that is really a metal, as r²SCAN's do in TaSe₂, though a real gap may also be wider."]}, "run_times": {"this_property": ["HSE06 single point with band energies (40 atoms, 9 k-points, bands at 6 k-points, spin-polarised): 1.7 min on 32 vCPUs (AMD EPYC).", "r²SCAN single point with independent-particle optics (40 atoms, 48 k-points, 415 bands, k·p interpolation between the k-points, spin-polarised): 3.9 min on 16 vCPUs (AMD EPYC).", "r²SCAN single point with independent-particle optics (40 atoms, 48 k-points, 1 k-point for the optics, 129 empty bands, spin-polarised): 97 s on 16 vCPUs (AMD EPYC).", "Together these used 2.4 vCPU-hours."]}}